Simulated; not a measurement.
{"formula": "NdScO3", "space_group": "Pnma", "property": "relaxed structure and ground state", "method": {"name": "MS2", "program": "VASP 6.6.1", "in_general": "The crystal is relaxed with density functional theory in VASP, a plane-wave PAW code, using MS2, a meta-GGA functional, with spin. DFT starts from a learned potential's guess (PET-MAD or PET-OMat) where that lies near the starting structure, and from the starting structure too where the guess goes far. A few collinear magnetic orders are tried wherever a moment survives, and the relaxation keeps the starting symmetry unless such an order lowers it. All this is at 0 K, for perfectly ordered crystals, without zero-point energy, spin–orbit coupling, a Hubbard U or long-range dispersion forces. VASP gives the energies, forces and stresses, and our own optimiser moves the atoms and the cell, with the stress corrected for the finite cutoff. In our tests, runs on one structure settled in states up to 0.17 eV per atom apart, and volumes were up to 8% too small.", "caveats": ["Holding 4f in the core can leave false steps in formation energy against La and Lu, which keep it in the valence. We haven't measured them in MS2. A frozen 4f shell overstates the lanthanides' contraction. In our r²SCAN tests against measured cells, insulators' volumes were typically 2% too large with Pr or Nd and 1 to 2% too small with Dy to Tm, against 0.5% too large with Y, La or Lu.", "Our PAW files hold the 4f electrons of Nd in the core, as those of a trivalent ion, so its 4f moments and levels are left out unless a method treats that shell by name."]}, "notes": ["Nd is calculated as trivalent, with its 4f electrons held in the core, so their moment and levels are left out.", "Holding 4f in the core can leave false steps in formation energy against La and Lu, which keep it in the valence. We haven't measured them in MS2. A frozen 4f shell overstates the lanthanides' contraction. In our r²SCAN tests against measured cells, insulators' volumes were typically 2% too large with Pr or Nd and 1 to 2% too small with Dy to Tm, against 0.5% too large with Y, La or Lu."], "values": {"volume_Å3_per_atom": 12.85, "density_g_per_cm3": 6.13, "formation_energy_eV_per_atom": -3.598, "band_gap_eV": 4.86, "least_direct_gap_eV": 4.86, "magnetic_order_without_4f_moments": "none"}, "structure": {"cell": {"a": 5.77, "b": 8.014, "c": 5.559}, "sites": [["Nd", "4c", 0.0541, 0.25, 0.4841], ["Sc", "4a", 0, 0, 0], ["O", "4c", 0.4585, 0.25, 0.6111], ["O", "8d", 0.2001, 0.559, 0.6992]], "relaxed_in": "MS2", "starting_structure": "a measured one from the Crystallography Open Database", "before_relaxation": {"space_group": "Pnma", "cell": {"a": 5.777, "b": 8.007, "c": 5.581}, "sites": [["Nd", "4c", 0.0526, 0.25, 0.4872], ["Sc", "4a", 0, 0, 0], ["O", "4c", 0.4573, 0.25, 0.6056], ["O", "8d", 0.1961, 0.5573, 0.6983]]}}, "measured": ["Measured at an unlisted temperature: a = 5.777 Å, b = 8.007 Å and c = 5.581 Å (Liferovich and Mitchell, Journal of Solid State Chemistry 177, 2188, 2004; COD 1532827). The relaxed volume is 0.4% smaller. In the measured cell, the relaxed fractional coordinates put every atom within 0.04 Å of its measured place."], "notes_on_the_results": {"notes": ["Relaxed NdScO₃: space group Pnma, 20 atoms in the primitive cell, 12.85 Å³ per atom, 6.13 g/cm³", "Neighbours: Nd has 8 O at 2.32 to 2.88 Å [1 more O at 3.35 Å]. Sc has 6 O (2 at 2.09 and 4 at 2.11 Å) [ScO₆ octahedron]. O1 has 2 Sc at 2.11 Å and 2 Nd at 2.32 and 2.44 Å. O2 has 2 Sc at 2.09 and 2.11 Å (146° apart) and 3 Nd (1 at 2.35, 1 at 2.62 and 1 at 2.88 Å). The shortest Nd–Sc distance is 3.26 Å and Nd–Nd 3.89 Å.", "Formation energy: −3.598 eV per atom, from double hcp Nd (space group P6_3/mmc), hcp Sc (space group P6_3/mmc, ferromagnetic in MS2, unlike the real metal) and O₂ molecules.", "Magnetism: no moments survive from a start with parallel spins. Nd's 4f moment is left out, since its 4f electrons are held in the core.", "Band gap (MS2): 4.86 eV, direct, at Γ."]}, "run_times": {"this_calculation": ["The learned potential PET-OMat, first guess at the structure, which DFT may not use (20 atoms): 8 s on 4 vCPUs (AMD EPYC).", "VASP, MS2 single point, 2 runs (20 atoms): 8.4 min (24 k-points, spin-polarised, light settings) and 11 min (90 k-points) on 4 vCPUs (AMD EPYC).", "The learned potential PET-OMat, finite-difference Hessian to precondition DFT's relaxation (20 atoms): 12 s on 4 vCPUs (AMD EPYC).", "VASP, MS2 relaxation (20 atoms, 24 k-points, 3 steps): 5.2 min on 16 vCPUs (AMD EPYC).", "VASP, MS2 single point with band energies (20 atoms, 36 k-points, bands at 76 k-points): 9.4 min on 16 vCPUs (AMD EPYC).", "Together these used 5.2 vCPU-hours."]}}